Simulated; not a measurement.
{"formula": "Hg3SiS2F6", "space_group": "P-3m1", "property": "spin–orbit splittings at the band edges", "method": {"name": "r²SCAN with spin–orbit coupling", "program": "dft", "known_error": "In our tests on 11 semiconductors with no atom heavier than tellurium, r²SCAN's split-off energies were typically 5% under the measured ones (in Carrier and Wei, arXiv:cond-mat/0403409), while its gaps are usually too narrow, and its spin splittings have had only one test against measurement (Sakano et al., arXiv:1205.3005)."}, "notes": ["The bands, and so the gap, were made self-consistent with spin–orbit coupling, with no atom moved.", "The crystal has an inversion, which with time reversal keeps every level twofold, so no band's spins are split.", "The remaining notes are on the crystal's structure and ground state.", "The gap of a halide in r²SCAN+rVV10 is typically 25 to 35% too narrow, by our tests."], "caution": "The crystal's structure or ground state is in some doubt; see the notes after the results.", "values": {"r²SCAN_gap_without_the_coupling_eV": 3.44, "r²SCAN_gap_with_the_coupling_eV": 3.42, "valence_top_at": "L", "conduction_bottom_at": "Γ", "valence_spin_splitting_meV": 0, "valence_spin_splitting_coefficient_α_eV_Å": 0, "conduction_spin_splitting_meV": 0, "conduction_spin_splitting_coefficient_α_eV_Å": 0}, "structure": {"cell": {"a": 7.291, "c": 4.421}, "sites": [["Hg", "3e", 0.5, 0, 0], ["Si", "1b", 0, 0, 0.5], ["S", "2d", "1/3", "2/3", 0.241], ["F", "6i", 0.1104, 0.8896, 0.282]], "relaxed_in": "r²SCAN+rVV10", "starting_structure": "a calculated one from the Materials Project"}, "ground_state": {"method": "r²SCAN+rVV10", "program": "dft", "energy_above_hull_meV_per_atom": 53, "magnetic_order": "none"}, "notes_on_the_results": {"notes": ["Without the coupling, neither edge is a threefold level that lies clear of the other bands, so no split-off energy is given.", "The remaining notes are on the crystal's structure and ground state.", "The crystal lies 53 meV per atom above another structure of this formula, one from Alexandria in space group C2/m."]}, "run_times": {"this_property": ["r²SCAN single point, 2 runs (12 atoms): 7 s (60 k-points) and 8 s (243 k-points) on 4 vCPUs (AMD EPYC).", "r²SCAN single point with band energies, 2 runs (12 atoms, 60 k-points): 7 s (bands at 14 k-points) and 11 s (bands at 45 k-points) on 4 vCPUs (AMD EPYC).", "r²SCAN+SOC single point with band energies (12 atoms, 60 k-points, with a search for the band edges over many further k-points): 12 s on 16 vCPUs (AMD EPYC).", "Together these used 5.4 vCPU-minutes."]}}